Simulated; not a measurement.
{"formula": "SiS2", "space_group": "P2_1/c", "property": "phonon spectrum", "method": {"name": "harmonic phonons by finite displacements in r²SCAN", "program": "The DFT code for the forces and phonopy 4.13 for the interpolation, with our own scripts for the force constants and sums", "known_error": "In our tests of r²SCAN on insulators without moments, the highest optical frequency at Γ, without any longitudinal shift, was typically 1.3% from the measured one (91 crystals) and the entropy at 298 K 1.2% (62), with nine in ten within about 6 and 4%, but one soft polar mode was 30% too low."}, "notes": ["The force constants are from frozen waves at 8 distinct wavevectors, on a superlattice that is at least 14 Å across.", "The LO–TO splitting is from Born charges and ε∞ found by perturbation theory with r²SCAN.", "The optical frequencies at Γ are without the shift of the longitudinal modes.", "The sums over the modes are given whether or not the crystal survives to each temperature, and leave out anharmonicity and thermal expansion.", "An instability between the calculated wavevectors could be missed, as could a weak one to a uniform strain.", "The Debye temperature is that of a Debye spectrum with the same mean frequency, and can lie far from the usual one, which rests on the sound waves.", "The dispersion's lines are in the reciprocal axes of the conventional cell, and run from Γ up to the wave that doubles the primitive cell. A point with * is interpolated, which is least sure for the lowest branches, and can make a real mode imaginary. At ζ = 0 the longitudinal modes have their shift for that direction. Only the lowest and the highest modes are listed, and … stands for the rest.", "Wavevectors q are in the reciprocal axes of the conventional cell.", "The remaining notes are on the crystal's structure and ground state.", "The gap in r²SCAN is typically 20 to 30% too narrow, by our tests."], "caution": "The crystal's structure or ground state is in some doubt; see the notes after the results.", "values": {"has_imaginary_modes": false, "highest_frequency_cm-1": 626, "optical_frequencies_at_gamma_cm-1": [49, 65, 66, 70, 76, 82, 87, 91, 96, 99, 102, 102, 102, 110, 115, 119, 119, 119, 124, 125, 128, 131, 132, 135, 142, 146, 152, 152, 153, 158, 162, 167, 170, 172, 174, 176, 188, 191, 192, 193, 203, 216, 222, 225, 228, 229, 237, 245, 245, 248, 251, 270, 272, 274, 290, 293, 300, 346, 358, 359, 378, 379, 386, 399, 402, 406, 415, 415, 420, 435, 437, 440, 442, 444, 445, 462, 464, 466, 468, 468, 469, 471, 517, 518, 521, 524, 525, 533, 537, 537, 538, 544, 545, 566, 567, 574, 576, 579, 583, 588, 588, 599, 607, 610, 615], "highest_longitudinal_frequency_at_gamma_cm-1": 626, "frequencies_at_zone_boundary_cm-1": {"q = (0, 0, 1/2)": [29, 29, 37, 37, 43, 43, 79, 79, 87, 87, 94, 94, 98, 98, 109, 109, 111, 111, 116, 116, 121, 121, 126, 126, 132, 132, 141, 141, 150, 150, 151, 151, 158, 158, 164, 164, 176, 176, 185, 185, 193, 193, 196, 196, 221, 221, 226, 226, 236, 236, 245, 245, 249, 249, 269, 269, 283, 283, 298, 298, 350, 350, 369, 369, 384, 384, 400, 400, 410, 410, 419, 419, 436, 436, 441, 441, 444, 444, 464, 464, 467, 467, 470, 470, 518, 518, 520, 520, 525, 525, 535, 535, 538, 538, 545, 545, 566, 566, 575, 575, 580, 580, 590, 590, 601, 601, 614, 614], "q = (0, 1/2, 1/2)": [46, 46, 56, 56, 65, 65, 67, 67, 81, 81, 88, 88, 90, 90, 101, 101, 104, 104, 120, 120, 124, 124, 132, 132, 134, 134, 142, 142, 143, 143, 158, 158, 165, 165, 170, 170, 180, 180, 189, 189, 195, 195, 203, 203, 209, 209, 210, 210, 231, 231, 242, 242, 245, 245, 281, 281, 287, 287, 296, 296, 362, 362, 362, 362, 367, 367, 410, 410, 413, 413, 414, 414, 440, 440, 440, 440, 442, 442, 465, 465, 467, 467, 470, 470, 512, 512, 518, 518, 523, 523, 528, 528, 539, 539, 539, 539, 571, 571, 577, 577, 579, 579, 599, 599, 607, 607, 608, 608], "q = (0, 1/2, 0)": [47, 47, 57, 57, 64, 64, 72, 72, 74, 74, 84, 84, 97, 97, 101, 101, 104, 104, 117, 117, 121, 121, 131, 131, 132, 132, 140, 140, 153, 153, 156, 156, 165, 165, 173, 173, 179, 179, 183, 183, 198, 198, 202, 202, 208, 208, 212, 212, 230, 230, 241, 241, 246, 246, 280, 280, 288, 288, 296, 296, 362, 362, 364, 364, 367, 367, 410, 410, 412, 412, 415, 415, 439, 439, 441, 441, 442, 442, 465, 465, 467, 467, 470, 470, 512, 512, 518, 518, 523, 523, 528, 528, 539, 539, 539, 539, 571, 571, 576, 576, 580, 580, 600, 600, 605, 605, 609, 609], "q = (1/2, 0, 0)": [48, 52, 53, 60, 64, 71, 73, 74, 75, 76, 86, 88, 90, 107, 107, 109, 110, 114, 117, 123, 124, 124, 127, 130, 132, 140, 143, 144, 151, 151, 153, 155, 157, 159, 166, 170, 180, 181, 185, 188, 190, 200, 200, 201, 202, 204, 220, 220, 228, 229, 237, 241, 250, 257, 273, 275, 288, 292, 294, 296, 354, 357, 362, 364, 369, 376, 406, 410, 410, 413, 415, 416, 438, 440, 440, 441, 441, 442, 464, 466, 466, 468, 471, 472, 504, 509, 514, 518, 522, 522, 523, 524, 535, 537, 544, 544, 568, 571, 575, 576, 583, 583, 596, 601, 603, 603, 609, 616], "q = (1/2, 1/2, 0)": [49, 49, 58, 58, 66, 66, 78, 78, 80, 80, 92, 92, 100, 100, 107, 107, 110, 110, 117, 117, 123, 123, 129, 129, 140, 140, 141, 141, 151, 151, 154, 154, 160, 160, 168, 168, 173, 173, 188, 188, 193, 193, 200, 200, 218, 218, 222, 222, 227, 227, 239, 239, 248, 248, 275, 275, 284, 284, 294, 294, 352, 352, 365, 365, 380, 380, 398, 398, 412, 412, 420, 420, 436, 436, 441, 441, 443, 443, 464, 464, 468, 468, 470, 470, 488, 488, 516, 516, 520, 520, 521, 521, 540, 540, 549, 549, 570, 570, 575, 575, 577, 577, 590, 590, 605, 605, 622, 622], "q = (1/2, 1/2, 1/2)": [49, 49, 59, 59, 70, 70, 74, 74, 86, 86, 88, 88, 91, 91, 111, 111, 111, 111, 118, 118, 129, 129, 130, 130, 137, 137, 144, 144, 146, 146, 149, 149, 154, 154, 169, 169, 184, 184, 185, 185, 191, 191, 200, 200, 219, 219, 223, 223, 225, 225, 244, 244, 245, 245, 275, 275, 285, 285, 293, 293, 352, 352, 366, 366, 380, 380, 398, 398, 412, 412, 420, 420, 436, 436, 441, 441, 443, 443, 464, 464, 468, 468, 469, 469, 488, 488, 515, 515, 520, 520, 520, 520, 540, 540, 549, 549, 571, 571, 572, 572, 582, 582, 586, 586, 606, 606, 622, 622], "q = (1/2, 0, 1/2)": [50, 50, 55, 55, 65, 65, 71, 71, 80, 80, 87, 87, 96, 96, 108, 108, 116, 116, 120, 120, 125, 125, 132, 132, 136, 136, 139, 139, 148, 148, 152, 152, 162, 162, 174, 174, 180, 180, 180, 180, 198, 198, 201, 201, 203, 203, 222, 222, 228, 228, 239, 239, 253, 253, 274, 274, 291, 291, 295, 295, 355, 355, 363, 363, 373, 373, 408, 408, 411, 411, 416, 416, 439, 439, 440, 440, 442, 442, 465, 465, 467, 467, 471, 471, 506, 506, 516, 516, 522, 522, 523, 523, 536, 536, 544, 544, 570, 570, 575, 575, 583, 583, 598, 598, 603, 603, 613, 613]}, "dispersion_cm-1": {"(ζ, 0, 0)": {"ζ = 0": [0, 0, 0, 49, 65, 66, 70, 76, 82, 87, 91, 96, 99, 102, 102, 103, 110, "…", 588, 599, 607, 610, 625], "ζ = 1/4*": [32, 34, 44, 47, 61, 68, 71, 77, 83, 83, 85, 94, 98, 101, 105, 108, "…", 594, 598, 607, 609, 622], "ζ = 1/2": [48, 52, 53, 60, 64, 71, 73, 74, 75, 75, 86, 88, 90, 107, 107, 109, "…", 596, 601, 603, 603, 609, 616]}, "(0, ζ, 0)": {"ζ = 0": [0, 0, 0, 49, 65, 66, 70, 76, 82, 87, 91, 96, 99, 102, 102, 102, 110, 115, "…", 589, 599, 607, 615, 620], "ζ = 1/4*": [32, 38, 40, 46, 50, 67, 72, 76, 81, 83, 87, 93, 94, 96, 101, "…", 594, 600, 606, 612, 617], "ζ = 1/2": [47, 47, 57, 57, 64, 64, 72, 72, 74, 74, 84, 84, 97, 97, 101, 101, 104, 104, 117, 117, 121, 121, 131, 131, 132, 132, 140, 140, 153, 153, "…", 576, 576, 580, 580, 600, 600, 605, 605, 609, 609]}, "(0, 0, ζ)": {"ζ = 0": [0, 0, 0, 49, 65, 66, 70, 76, 82, 87, 91, 96, 99, 102, 102, 102, 110, "…", 591, 599, 607, 610, 615], "ζ = 1/4*": [15, 18, 22, 43, 54, 59, 76, 77, 84, 88, 91, 95, 99, 99, 105, "…", 591, 599, 604, 612, 615], "ζ = 1/2": [29, 29, 37, 37, 43, 43, 79, 79, 87, 87, 94, 94, 98, 98, 109, 109, 111, 111, 116, 116, 121, 121, 126, 126, 132, 132, 141, 141, 150, 150, "…", 575, 575, 581, 581, 590, 590, 601, 601, 614, 614]}}, "density_of_states": {"bin_width_cm-1": 40, "percent_of_modes": [1, 7, 10, 12, 9, 7, 5, 4, 2, 4, 7, 9, 4, 8, 8, 4]}, "mean_frequency_cm-1": 306, "mean_frequency_by_element_cm-1": {"Si": 390, "S": 263}, "debye_temperature_of_the_mean_frequency_K": 586, "widest_gap_cm-1": 46, "branch_groups": [{"branches": 54, "range_cm-1": [0, 257], "kinetic_energy_percent": {"S": 78, "Si": 22}}, {"branches": 6, "range_cm-1": [269, 300], "kinetic_energy_percent": {"S": 74, "Si": 26}}, {"branches": 6, "range_cm-1": [346, 388], "kinetic_energy_percent": {"S": 96}}, {"branches": 6, "range_cm-1": [398, 420], "kinetic_energy_percent": {"S": 95}}, {"branches": 6, "range_cm-1": [435, 445], "kinetic_energy_percent": {"Si": 57, "S": 43}}, {"branches": 6, "range_cm-1": [462, 472], "kinetic_energy_percent": {"Si": 53, "S": 47}}, {"branches": 12, "range_cm-1": [486, 552], "kinetic_energy_percent": {"Si": 64, "S": 36}}, {"branches": 12, "range_cm-1": [566, 626], "kinetic_energy_percent": {"Si": 65, "S": 35}}], "zero_point_energy_meV_per_atom": 56.8, "vibrational_free_energy_meV_per_atom": {"50 K": 56, "100 K": 54, "200 K": 42, "298 K": 22, "600 K": -79, "1000 K": -268}, "vibrational_entropy_J_per_K_mol_atoms": {"50 K": 2.3, "100 K": 7.1, "200 K": 16.2, "298 K": 23.6, "600 K": 39.0, "1000 K": 51.3}, "isochoric_heat_capacity_J_per_K_mol_atoms": {"50 K": 4.4, "100 K": 9.7, "200 K": 16.7, "298 K": 20.2, "600 K": 23.5, "1000 K": 24.4}, "isochoric_specific_heat_at_298_K_J_per_g_K": 0.657, "mean_on_site_force_constant_N_per_m": {"Si": 309, "S": 180}, "rms_displacement_along_one_axis_at_298_K_Å": {"Si": 0.109, "S": 0.123}, "rms_displacement_along_one_axis_at_0_K_Å": {"Si": 0.051, "S": 0.057}, "rms_displacement_by_axis_at_298_K_Å": {"Si": {"a": 0.106, "b": 0.108, "c": 0.11}, "S": {"a": 0.116, "b": 0.12, "c": 0.129}}}, "measured": ["Measured on SiS2 (Ibam): heat capacity 77.5 J/(mol K) (298 K).", "Measured on SiS2 (Ibam): heat capacity 61.62 J/(mol K) (298.15 K, adiabatic calorimetry).", "Measured on SiS2 (bulk chain structure of edge-sharing tetrahedra, Ibam): highest zone-centre phonon 630 cm⁻¹ (Raman).", "Measured on SiS2 (Ibam): standard entropy 80 J/(mol K), or 26.7 J/(K·mol of atoms).", "Measured on SiS2 (Ibam): standard entropy 80.3 J/(mol K) (298 K).", "Measured on SiS2 (Ibam): standard entropy 80.3 J/(mol K), or 26.8 J/(K·mol of atoms) (298 K)."], "structure": {"cell": {"a": 7.39, "b": 7.52, "c": 15.081, "beta": 101.89}, "sites": [["Si", "4e", 0.0591, 0.1406, 0.3365], ["Si", "4e", 0.1966, 0.1294, 0.6645], ["Si", "4e", 0.3653, 0.1295, 0.0009], ["S", "4e", 0.0863, 0.611, 0.9036], ["S", "4e", 0.0894, 0.1276, 0.921], ["S", "4e", 0.2242, 0.6228, 0.2308], ["S", "4e", 0.2554, 0.1409, 0.2495], ["S", "4e", 0.4054, 0.1372, 0.5843], ["S", "4e", 0.4143, 0.6184, 0.5713]], "relaxed_in": "r²SCAN", "starting_structure": "a calculated one from the Materials Project"}, "ground_state": {"method": "r²SCAN", "program": "dft", "energy_above_hull_meV_per_atom": 18, "magnetic_order": "none"}, "notes_on_the_results": {"notes": ["The zone's boundary is listed only where a wave doubles the cell. The softest mode there has 71% of its kinetic energy on S and 29% on Si.", "The remaining notes are on the crystal's structure and ground state.", "The crystal lies 18 meV per atom above another structure of this formula, one built by analogy with a form of GeS₂, in space group P2_1/c too, whose strongest bonds, judged by their lengths, form layers.", "Another structure of this formula, a measured one (COD 1010272) in space group Ibam, whose strongest bonds, judged by their lengths, form chains, lies 16 meV per atom below the crystal."]}, "run_times": {"this_property": ["r²SCAN single point, 247 runs: from 15 s (36 atoms, 32 k-points) to 80 s (72 atoms, 16 k-points) on 16 vCPUs (AMD EPYC), summing to 2.5 h.", "r²SCAN DFPT permittivity and Born charges with their ground state (36 atoms, 12 k-points, further k-points of its own for the field's response): 52 s on 16 vCPUs (AMD EPYC).", "phonopy, phonon spectrum and thermal properties from given force constants (36 atoms): 24 s on 4 vCPUs (Intel Xeon).", "phonopy, phonon density of states from given force constants (36 atoms): 4 s on 4 vCPUs (Intel Xeon).", "phonopy, phonon dispersion from given force constants (36 atoms): 2 s on 4 vCPUs (Intel Xeon).", "Together these used 40 vCPU-hours."]}}